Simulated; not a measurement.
{"formula": "Mg3[BPO4(OH)3]2·6H2O", "space_group": "P-1", "property": "refractive index and optical absorption", "method": {"name": "r²SCAN+rVV10 by independent particles, moved to HSE06's gap, without excitons, local fields, phonons or spin–orbit coupling", "program": "dft", "known_error": "In our tests on 54 crystals with direct gaps over 1.2 eV, it missed the refractive index measured below the gap by 3% on average, while Abbe numbers were about a quarter too high, and absorption near the edge was often only half the measured."}, "notes": ["Local fields would lower the index and the absorption most for light polarised perpendicular to its layers. In our tests on four layered semiconductors, that index less the one within the layers was 0.2 to 0.6 too high, so a large birefringence may be half the real one, and a small one many times too small or of the wrong sign.", "The onsets share the error of HSE06's gap. In our tests on 19 crystals other than halides to which it gave over 6 eV, HSE06 missed the measured gap, mostly an edge of absorption, by 0.65 eV on average, and was usually too narrow.", "The remaining notes are on the crystal's structure and ground state.", "The gap in r²SCAN+rVV10 is typically 20 to 30% too narrow, by our tests."], "structure": {"cell": {"a": 6.25, "b": 6.286, "c": 9.689, "alpha": 83.33, "beta": 83.95, "gamma": 73.34}, "sites": [["Mg", "1a", 0, 0, 0], ["Mg", "2i", 0.3196, 0.3357, 0.3336], ["H", "2i", 0.1368, 0.3416, 0.8465], ["H", "2i", 0.1468, 0.1548, 0.5682], ["H", "2i", 0.158, 0.3869, 0.5998], ["H", "2i", 0.2962, 0.6878, 0.1228], ["H", "2i", 0.3156, 0.6751, 0.4642], ["H", "2i", 0.3464, 0.1352, 0.8546], ["H", "2i", 0.3224, 0.3378, 0.0502], ["H", "2i", 0.4435, 0.6669, 0.8967], ["H", "2i", 0.5161, 0.9065, 0.3655], ["B", "2i", 0.236, 0.8739, 0.2873], ["P", "2i", 0.1367, 0.7551, 0.7218], ["O", "2i", 0.0114, 0.0132, 0.3391], ["O", "2i", 0.0131, 0.5788, 0.7115], ["O", "2i", 0.1716, 0.7678, 0.8741], ["O", "2i", 0.2146, 0.216, 0.9099], ["O", "2i", 0.2298, 0.8441, 0.1405], ["O", "2i", 0.2382, 0.26, 0.5448], ["O", "2i", 0.2806, 0.6612, 0.3692], ["O", "2i", 0.3551, 0.7116, 0.631], ["O", "2i", 0.4025, -0.0058, 0.3035], ["O", "2i", 0.3914, 0.3947, 0.1187]], "relaxed_in": "r²SCAN+rVV10", "starting_structure": "a measured one from the Crystallography Open Database"}, "values": {"refractive_index_at_long_wavelengths": 1.54, "electronic_permittivity": 2.36, "refractive_index_at_589_nm": 1.54, "refractive_index_at_589_nm_by_polarisation": {"at 43° from b": 1.53, "at 19° from c": 1.55, "at 52° from b": 1.55}, "birefringence_at_long_wavelengths": 0.024, "birefringence_at_589_nm": 0.024, "abbe_number": 93, "onset_of_direct_absorption_at_1_per_μm_eV": 8.05, "onset_above_band_gap_eV": 0.86, "onset_of_direct_absorption_at_10_per_μm_eV": 8.77, "direct_absorption_at_589_nm_per_μm": 0, "efficiency_of_an_ideal_solar_cell_0.5_μm_thick_by_direct_absorption_percent": 0.0}, "measured": ["Measured: refractive index 1.54 (lueneburgite, at 589 nm)."], "ground_state": {"method": "r²SCAN+rVV10", "program": "dft", "energy_above_hull_meV_per_atom": 0, "magnetic_order": "none"}, "notes_on_the_results": {"notes": ["Every transition is moved up by 1.33 eV, which makes the least direct gap 7.33 eV, as in HSE06. The band gap in HSE06 is 7.20 eV, and without phonons nothing is absorbed between the two.", "The transition across r²SCAN+rVV10's least direct gap, at Γ, is weak: its Kane energy 2|p|²/m is 0.05 eV, as a mean over polarisations. That is summed over the 2 transitions within about 0.03 eV of the lowest. The first transition at that point whose mean Kane energy is 1 eV or more lies 0.83 eV higher.", "Direct absorption that is under 1 per μm, but can still matter in a thick piece, begins at the least direct gap of 7.33 eV.", "Some polarisation reaches 1 per μm at 7.96 eV, and at 8.16 eV all of them do, a spread of 0.20 eV. The first polarisation lies at 16° from a and the last at 12° from c, 90° apart.", "Up to 14 eV, the mean ε₂, smoothed, has a peak of 2.1 at 12.1 eV."]}, "run_times": {"this_property": ["HSE06 single point with band energies (45 atoms, 18 k-points, bands at 6 k-points): 32 s on 16 vCPUs (AMD EPYC).", "r²SCAN+rVV10 single point with independent-particle optics, 2 runs (45 atoms, 60 k-points): 26 s (1 k-point for the optics, 73 empty bands) and 5.5 min (102 empty bands) on 16 vCPUs (AMD EPYC).", "Together these used 1.7 vCPU-hours."]}}